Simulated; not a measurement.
{"formula": "Y2Ni3Ga4Al", "space_group": "P-4m2", "property": "orbital make-up of the electronic states", "method": {"name": "r²SCAN, with Löwdin's projections of the states", "program": "our DFT code", "known_error": "In our tests on 61 crystals, our DFT code and VASP agreed within 0.05 eV on a centre and 1 point on a share nine times in ten, but another choice of orbitals often changes a share by 10 to 60% of itself, and typically moves a centre by 0.1 eV, or by 0.3 for an early metal's d and 0.7 for a metal's p."}, "notes": ["Our DFT code projects the states on free atoms' orbitals, made orthogonal by Löwdin's method, and our own script averages over energy, so counts and shares are approximate.", "A shell's centre is the mean energy of the middle 80% of its filled states, over all its element's atoms, and its marks are the means around their 10% and 90% points. Its count includes its share of the bonds, so a formally empty shell has one too.", "Energies are from the Fermi level, and states are counted down to −12 eV, or −17 for Y 4d, Ga 4s, Ga 4p and Al 3p. A shell may have gaps between its marks, so its centre is a mean and needn't be a level. Weight in a distant band can pull a mark far out, and the centre too.", "Densities of states are of both spins, and are converged to about 5%, except beside narrow peaks and in dips. Those at the Fermi level are averaged over about 0.1 eV, so beside a steep edge they take in its tail.", "The rest of the states lies in shells that aren't named, such as most elements' outer s, or in no orbital, as between the atoms. Most metals' empty p shells aren't projected on, so their neighbours' counts and shares take in part of that weight.", "The d shell of Y is wide enough to take in part of the neighbours' states, so its weight in the filled states and at the Fermi level can be too high."], "values": {"filled_shells": {"Y 4d": {"electrons_per_atom": 2.1, "centre_eV": -2.39, "lower_mark_eV": -6.7, "upper_mark_eV": -0.3}, "Ni 3d": {"electrons_per_atom": 8.9, "centre_eV": -1.81, "lower_mark_eV": -3.0, "upper_mark_eV": -0.8}, "Ga 4s": {"electrons_per_atom": 1.1, "centre_eV": -6.84, "lower_mark_eV": -9.3, "upper_mark_eV": -2.9}, "Ga 4p": {"electrons_per_atom": 2.4, "centre_eV": -2.95, "lower_mark_eV": -6.8, "upper_mark_eV": -0.5}, "Al 3p": {"electrons_per_atom": 2.2, "centre_eV": -3.71, "lower_mark_eV": -7.7, "upper_mark_eV": -0.7}}, "states_at_the_fermi_level_per_eV_per_atom": 0.53, "mean_states_per_eV_per_atom_in_ranges_from_the_fermi_level": {"−1.5 to 0 eV": 0.85, "−0.3 to 0 eV": 0.63, "0 to 0.3 eV": 0.47, "0 to 1.5 eV": 0.36}, "shares_at_the_fermi_level_percent": {"Ni 3d": 32, "Ga 4p": 30, "Y 4d": 26, "Al 3p": 4, "Ga 4s": 2, "the rest": 6}, "states_at_the_fermi_level_per_eV_per_atom_of_its_element": {"Y 4d": 0.7, "Ni 3d": 0.57, "Ga 4s": 0.028, "Ga 4p": 0.4, "Al 3p": 0.23}}, "structure": {"cell": {"a": 4.014, "c": 10.28}, "sites": [["Y", "2g", 0, 0.5, 0.2593], ["Ni", "1a", 0, 0, 0], ["Ni", "2g", 0, 0.5, 0.6265], ["Ga", "1c", 0.5, 0.5, 0.5], ["Ga", "1d", 0, 0, 0.5], ["Ga", "2g", 0, 0.5, 0.8533], ["Al", "1b", 0.5, 0.5, 0]], "relaxed_in": "r²SCAN", "starting_structure": "a calculated one from the Alexandria database"}, "ground_state": {"method": "r²SCAN", "program": "our DFT code", "energy_above_hull_meV_per_atom": 84, "magnetic_order": "none"}, "notes_on_the_results": {"notes": ["Within 1.5 eV of the Fermi level the density of states, per eV and atom and averaged over about 0.1 eV, is highest (1.62) at the lower end of that range. Within 1.5 eV of the Fermi level it is lowest (0.21) at the upper end of that range."]}, "run_times": {"this_property": ["Our DFT code, r²SCAN single point with density of states (10 atoms, 324 k-points, 1,792-point k-mesh for the density of states): 27 s on 16 vCPUs (AMD EPYC)."]}}